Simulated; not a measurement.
{"formula": "ScHf2Ge2", "space_group": "P4/mbm", "property": "electric field gradients and quadrupole couplings", "method": {"name": "r²SCAN", "program": "dft", "known_error": "In our tests on 74 crystals, none a known magnet or with a U, 83 quadrupole couplings lay typically 10% from the measured ones, but small ones can be far off, and in four salts with nearly degenerate d orbitals Fe's Mössbauer splittings were mostly 1.6 to 3 times too large."}, "notes": ["The gradients are for atoms at rest. Vzz is the tensor's principal value of largest size. A coupling is the size of eQVzz/h, for the isotope's tabulated quadrupole moment Q (Stone, IAEA, INDC(NDS)-0833, 2021).", "Spin–orbit coupling is left out, which can move the gradients at and beside Hf. In our tests it moved some heavy elements' by next to nothing, and Bi's in Bi₂Se₃ by over half.", "The gradients are those of the magnetic state, whose order, uneven filling of the orbitals or slight distortion can give a site a gradient or an asymmetry that the structure's symmetry forbids. Where it makes a site's atoms differ, the largest is given. An NQR line leaves out the hyperfine field of that order, which would split it."], "caution": "Some of these results are doubtful; see the notes after them.", "structure": {"cell": {"a": 7.131, "c": 3.742}, "sites": [["Sc", "2a", 0, 0, 0], ["Hf", "4h", 0.1661, 0.6661, 0.5], ["Ge", "4g", 0.3668, 0.8668, 0]], "relaxed_in": "r²SCAN", "starting_structure": "a calculated one from the Alexandria database"}, "values": {"sites": {"Sc": {"Vzz_1e21_V_per_m2": 0.14, "asymmetry": 0.0, "Vzz_axis": "along c", "isotope": "45Sc", "quadrupole_coupling_size_MHz": 0.748, "highest_NQR_line_MHz": 0.16}, "Hf": {"Vzz_1e21_V_per_m2": 7.55, "asymmetry": 0.34, "isotope": "177Hf", "quadrupole_coupling_size_MHz": 615, "highest_NQR_line_MHz": 130}, "Ge": {"Vzz_1e21_V_per_m2": 6.84, "asymmetry": 0.09, "isotope": "73Ge", "quadrupole_coupling_size_MHz": 32.4, "highest_NQR_line_MHz": 5.4}}}, "ground_state": {"method": "r²SCAN", "program": "dft", "energy_above_hull_meV_per_atom": 73, "magnetic_order": "ferromagnetic", "kind_of_order_is_decided_in_this_method": false}, "notes_on_the_results": {"notes": ["At Sc, a coarser mesh of k-points changes the gradient by 7%.", "At Hf and Ge, a coarser mesh of k-points may change the gradient by up to a quarter, or by 0.04 × 10²¹ V/m² where it is small.", "The remaining notes are on the crystal's structure and ground state.", "The magnetic order is undecided, since the lowest states are too close to rank with confidence. DFT often gives a metal weak moments that the real one lacks, so this one's may not be real.", "The moments vanish in a run with spin–orbit coupling, so the magnetic order that is given may exist only without it."]}, "run_times": {"this_property": ["r²SCAN single point with electric field gradients, 2 runs (10 atoms, spin-polarised): 58 s (1,920 k-points) and 98 s (980 k-points) on 16 vCPUs."]}}